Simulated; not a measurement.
{"formula": "TiOs", "space_group": "Pm-3m", "property": "Seebeck coefficient against doping and temperature", "of": {"carriers": "holes"}, "method": {"name": "Boltzmann equation at a constant relaxation time, on HSE06's bands with spin–orbit coupling, as our own script fitted them to its levels and r²SCAN's", "program": "The DFT code and BoltzTraP2 26.3.1", "known_error": "In our tests on five undoped semimetals at 300 K, it had the wrong sign in two, and missed the measured coefficients by 8 to 79 μV/K, while it gave another, Fe₂VAl, a false gap of about 1 eV. In later tests with the DFT code on ScAs and WSi₂, whose bands overlap by over 1 eV, it had the right signs, and missed their small coefficients by up to 7 μV/K. Our only test on a doped crystal whose bands overlap by over 0.1 eV in r²SCAN was Cu₃SbSe₄, which is really a semiconductor, and there it missed measured coefficients by up to 370 μV/K."}, "notes": ["Each mass is that of one parabolic band with as many holes and the same conductivity or Seebeck coefficient. Those are of the holes alone, and count the undoped crystal's own among them.", "While one sign of carrier conducts, the coefficient depends on how the relaxation time changes with energy, and not on its length. The second set of values has scattering in proportion to the density of states, which in doped crystals missed measurements by more, nearly always falling short, and sometimes had the wrong sign. Among undoped semimetals it had the measured sign in CoSi, NbP, NbAs, TaAs and ScAs, but on r²SCAN's bands not in Fe₂VAl.", "Doping only moves the Fermi level in the static crystal's bands, which is crude at 10²¹ per cm³. Phonon drag and polarons are left out, and whether the crystal can be so doped or so heated isn't calculated."], "caution": "Some of these results are doubtful; see the notes after them.", "structure": {"cell": {"a": 3.081}, "sites": [["Ti", "1a", 0, 0, 0], ["Os", "1b", 0.5, 0.5, 0.5]], "relaxed_in": "r²SCAN", "starting_structure": "a measured one from the Crystallography Open Database"}, "values": {"net_doping_per_cm3": [1e+18, 1e+19, 1e+20, 1e+21], "seebeck_coefficient_microvolt_per_K": {"300 K": [-1, -1, -1, 2], "600 K": [-1, -1, -1, 5], "900 K": [1, 1, 1, 9]}, "seebeck_coefficient_with_scattering_by_density_of_states_microvolt_per_K": {"300 K": [-1, -1, -1, -3], "600 K": [-2, -2, -2, -5], "900 K": [-1, -1, -2, -4]}, "conductivity_over_relaxation_time_1e18_per_ohm_m_s": {"300 K": [210, 210, 210, 210], "600 K": [210, 210, 210, 210], "900 K": [210, 210, 210, 220]}, "undoped_seebeck_coefficient_microvolt_per_K": {"300 K": -1, "600 K": -1, "900 K": 1}, "undoped_seebeck_coefficient_with_scattering_by_density_of_states_microvolt_per_K": {"300 K": -1, "600 K": -2, "900 K": -1}, "undoped_conductivity_over_relaxation_time_1e18_per_ohm_m_s": {"300 K": 210, "600 K": 210, "900 K": 210}, "undoped_carriers_of_each_sign_per_cm3": {"300 K": 1.2e+21, "600 K": 1.3e+21, "900 K": 1.3e+21}, "fermi_level_below_the_valence_band_top_eV": {"300 K": [0.89, 0.89, 0.9, 1.04], "600 K": [0.89, 0.89, 0.9, 1.04], "900 K": [0.89, 0.89, 0.9, 1.03]}, "conductivity_mass_in_electron_masses": {"300 K": [0.3, 0.3, 0.3, 0.33], "600 K": [0.3, 0.3, 0.3, 0.33], "900 K": [0.3, 0.3, 0.31, 0.33]}, "seebeck_mass_in_electron_masses": {"300 K": [0.47, 0.47, 0.48, 0.6], "600 K": [0.49, 0.49, 0.5, 0.62], "900 K": [0.53, 0.53, 0.54, 0.66]}, "highest_power_factor_over_relaxation_time_1e10_W_per_m_K2_s": {"300 K": 0.12, "600 K": 0.57, "900 K": 1.9}, "doping_at_that_power_factor_per_cm3": {"300 K": 1e+21, "600 K": 1e+21, "900 K": 1e+21}, "seebeck_coefficient_at_that_power_factor_microvolt_per_K": {"300 K": 2, "600 K": 5, "900 K": 9}, "overlap_of_these_bands_eV": 1.41}, "ground_state": {"method": "r²SCAN", "program": "dft", "energy_above_hull_meV_per_atom": 0, "magnetic_order": "none"}, "notes_on_the_results": {"notes": ["The bands are r²SCAN's, corrected by a fit to HSE06's own levels at 87 k-points. Near the edges the fit misses a point that is left out of it by about 5 meV, on average.", "The bands have an overlap of 1.41 eV, against an overlap of 1.66 eV in r²SCAN with spin–orbit coupling. A narrow gap or an overlap can change much with the method, and these results with it.", "Within 0.3 eV of their top, the valence bands have maxima at M (3 valleys). Valleys with a barrier of under 15 meV between them count as one.", "BoltzTraP2 interpolated the bands from 720 k-points that symmetry leaves distinct, and misses further points in and around the overlap by about 4 meV.", "If the real crystal has a gap, even HSE06 may leave it too narrow or closed, since the structure was relaxed without one, which can move the bonds that set it.", "The undoped crystal's own electrons and holes change the coefficient by 10 μV/K or more up to 10²¹ per cm³ at 300 K, up to 10²¹ at 600 K and up to 10²¹ at 900 K, and the second set's often at heavier doping and lower temperature too. Those values, of which some even have their sign reversed, hang on the overlap, and on giving electrons and holes the same relaxation time.", "The undoped values hang on the overlap, and the coefficient above all on the assumption that electrons and holes have the same relaxation time. At 900 K the two sets disagree even in its sign, so the bands alone don't settle it.", "The highest power factor is sought among the dopings of 10¹⁷ to 10²¹ per cm³ that give the coefficient the carriers' own sign, and leave the Fermi level within 0.5 eV of the overlap. At 300, 600 and 900 K it is still rising at one of those limits. At 300, 600 and 900 K its coefficient is under 100 μV/K in size, so the carriers' own conduction of heat would leave a poor thermoelectric."]}, "run_times": {"this_property": ["r²SCAN+SOC single point with band energies, 8 runs (2 atoms, 13×13×13 k-mesh): from 8 s (bands at 8 k-points) to 13 s (bands at 254 k-points) on 4 vCPUs (Intel Xeon), summing to 85 s.", "Gaussian-process model of a hybrid's correction to the bands, 4 runs: 2 s each on 4 vCPUs (AMD EPYC), summing to 8 s.", "HSE06+SOC single point with band energies, 3 runs (2 atoms, 256 k-points, light settings): from 11 s to 21 s (both of those: bands at 20 k-points) on 16 vCPUs, summing to 44 s.", "BoltzTraP2, band interpolation and Boltzmann transport (2 atoms, 5 bands, 720 irreducible k-points): 58 s on 4 vCPUs (AMD EPYC).", "BoltzTraP2, band interpolation and search for valleys (2 atoms, 5 bands, 720 irreducible k-points): 55 s on 4 vCPUs (AMD EPYC).", "Together these used 25 vCPU-minutes."]}}